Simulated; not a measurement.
{"material": "amorphous Sc₀.₇B₀.₃O₀.₉₁N₀.₃₉ on GaN", "family": "amorphous insulators on GaN and silicon carbide", "design": {"channel": "GaN", "host": "Sc", "guest": "B", "share": 0.3, "nitrogen": 0.3}, "what": "one periodic stack of amorphous Sc₀.₇B₀.₃O₀.₉₁N₀.₃₉ and GaN(0001), with two interfaces", "formula": "Ga120Sc37B16H18N143O54", "method": "Quenched from the melt with the learned potential PET-MAD, and partly relaxed in r²SCAN with the channel's inner planes held. The barriers use this stack's line-up, HSE06 edges for the channel, and dielectric-dependent PBE0 edges for the vibrating glass. The channel is two mirrored halves, whose backs are capped with hydrogen and face each other across a gap.", "check_against_measurements": {"summary": "Barriers for holes were compared with 18 photoemission values from three groups, mostly of simple oxides on GaN. A change of insulator within one group's values was 0.63 eV off, against 1.03 eV for predicting no change, but among the metal oxides alone it was hardly better than predicting no change. Barriers for electrons failed the same check (1.6 eV off, no better than no change), and oxynitrides, the interface's own dipole and the other properties are unchecked.", "properties": {"barrier for holes": {"bar": "missed, with an error in a change of 0.63 eV, where 0.5 was allowed and predicting no change gives 1.03", "least_change_taken_as_resolved": "0.65 eV"}}, "failed": {"barrier for electrons": "an error in a change of 1.63 eV, against a bar of 0.50 and 1.60 for predicting no change"}}, "known_limit": "Against 12 measured cases on GaN and SiC, ten of this method's conduction edges were within about 0.8 eV, as often high as low. MgO's was about 3 eV too low, and that of an oxide of Al and Ti 1.5 eV too high. So a change in the barrier for electrons between insulators was no better than predicting none.", "caveats": ["By our own rule, a cell is partly crystallised if its cations' strongest Bragg peak is over half a perfect crystal's. Glassy ones have 0.15 to 0.4 of it, and some lie between.", "The hybrid's gaps of these glasses can miss those of real films by about 2 eV either way. Silica's is 9.9 eV against a measured 8.9 (Afanas'ev and Stesmans, 2000), and MgO's barriers on GaN are 2.3 eV for holes and 0.1 for electrons, against a measured 1.2 and 2.8 (Supardan and colleagues, 2019)."], "quench_ps": 13.8, "partly_crystallised": false, "strongest_bragg_peak_of_the_cations": 0.246, "barriers_ev": {"electrons": 1.901, "holes": -0.139}, "r2scan_gap_at_one_k_point_ev": 1.334, "largest_force_left_ev_angstrom": 0.142, "structure_from_learned_potential": {"lattice_angstrom": [[9.567, 5.524, 0.0], [-9.567, 5.524, 0.0], [0.0, 0.0, 46.226]], "sites_fractional": [["Ga", 0.997, 0.4997, 0.6088], ["Ga", 0.1658, 0.83, 0.6063], ["Ga", 0.9971, 0.9962, 0.6094], ["Ga", 0.1685, 0.3301, 0.6061], ["Ga", 0.3303, 0.6636, 0.6048], ["Ga", 0.3297, 0.159, 0.6066], ["Ga", 0.4959, 0.4927, 0.6046], ["Ga", 0.6674, 0.8281, 0.606], ["Ga", 0.4996, 0.9944, 0.605], ["Ga", 0.6687, 0.3315, 0.607], ["Ga", 0.8313, 0.6585, 0.6074], ["Ga", 0.8371, 0.1658, 0.6083], ["N", 0.1631, 0.6626, 0.5927], ["N", 0.3335, 0.9958, 0.5921], ["N", 0.1633, 0.161, 0.5938], ["N", 0.3319, 0.4971, 0.5922], ["N", 0.4996, 0.8285, 0.5921], ["N", 0.4984, 0.3268, 0.5935], ["N", 0.6646, 0.659, 0.5926], ["N", 0.8352, 0.9995, 0.5936], ["N", 0.6692, 0.1643, 0.5938], ["N", 0.8317, 0.4943, 0.5922], ["N", 0.9976, 0.8311, 0.594], ["N", 0.002, 0.3333, 0.5946], ["Ga", 0.1655, 0.6659, 0.5506], ["Ga", 0.3332, 0.9993, 0.5503], ["Ga", 0.1656, 0.1652, 0.551], ["Ga", 0.3331, 0.4997, 0.55], ["Ga", 0.5002, 0.8328, 0.5502], ["Ga", 0.5002, 0.3322, 0.5507], ["Ga", 0.667, 0.6658, 0.5505], ["Ga", 0.8344, 0.0005, 0.5512], ["Ga", 0.6677, 0.1668, 0.551], ["Ga", 0.8335, 0.4995, 0.5506], ["Ga", 0.9994, 0.8334, 0.5514], ["Ga", 1.0, 0.3338, 0.5515], ["N", 0.0, 0.5, 0.5369], ["N", 0.1667, 0.8333, 0.5369], ["N", 0.0, 0.0, 0.5369], ["N", 0.1667, 0.3333, 0.5369], ["N", 0.3333, 0.6667, 0.5369], ["N", 0.3333, 0.1667, 0.5369], ["N", 0.5, 0.5, 0.5369], ["N", 0.6667, 0.8333, 0.5369], ["N", 0.5, 0.0, 0.5369], ["N", 0.6667, 0.3333, 0.5369], ["N", 0.8333, 0.6667, 0.5369], ["N", 0.8333, 0.1667, 0.5369], ["Ga", 0.0, 0.5, 0.4946], ["Ga", 0.1667, 0.8333, 0.4946], ["Ga", 0.0, 0.0, 0.4946], ["Ga", 0.1667, 0.3333, 0.4946], ["Ga", 0.3333, 0.6667, 0.4946], ["Ga", 0.3333, 0.1667, 0.4946], ["Ga", 0.5, 0.5, 0.4946], ["Ga", 0.6667, 0.8333, 0.4946], ["Ga", 0.5, 0.0, 0.4946], ["Ga", 0.6667, 0.3333, 0.4946], ["Ga", 0.8333, 0.6667, 0.4946], ["Ga", 0.8333, 0.1667, 0.4946], ["N", 0.1667, 0.6667, 0.4807], ["N", 0.3333, 1.0, 0.4807], ["N", 0.1667, 0.1667, 0.4807], ["N", 0.3333, 0.5, 0.4807], ["N", 0.5, 0.8333, 0.4807], ["N", 0.5, 0.3333, 0.4807], ["N", 0.6667, 0.6667, 0.4807], ["N", 0.8333, 1.0, 0.4807], ["N", 0.6667, 0.1667, 0.4807], ["N", 0.8333, 0.5, 0.4807], ["N", 0.0, 0.8333, 0.4807], ["N", 1.0, 0.3333, 0.4807], ["Ga", 0.1667, 0.6667, 0.4384], ["Ga", 0.3333, 1.0, 0.4384], ["Ga", 0.1667, 0.1667, 0.4384], ["Ga", 0.3333, 0.5, 0.4384], ["Ga", 0.5, 0.8333, 0.4384], ["Ga", 0.5, 0.3333, 0.4384], ["Ga", 0.6667, 0.6667, 0.4384], ["Ga", 0.8333, 1.0, 0.4384], ["Ga", 0.6667, 0.1667, 0.4384], ["Ga", 0.8333, 0.5, 0.4384], ["Ga", 0.0, 0.8333, 0.4384], ["Ga", 1.0, 0.3333, 0.4384], ["N", 0.0, 0.5, 0.4246], ["N", 0.1667, 0.8333, 0.4246], ["N", 0.0, 0.0, 0.4246], ["N", 0.1667, 0.3333, 0.4246], ["N", 0.3333, 0.6667, 0.4246], ["N", 0.3333, 0.1667, 0.4246], ["N", 0.5, 0.5, 0.4246], ["N", 0.6667, 0.8333, 0.4246], ["N", 0.5, 0.0, 0.4246], ["N", 0.6667, 0.3333, 0.4246], ["N", 0.8333, 0.6667, 0.4246], ["N", 0.8333, 0.1667, 0.4246], ["Ga", 0.0, 0.5, 0.3822], ["Ga", 0.1667, 0.8333, 0.3822], ["Ga", 0.0, 0.0, 0.3822], ["Ga", 0.1667, 0.3333, 0.3822], ["Ga", 0.3333, 0.6667, 0.3822], ["Ga", 0.3333, 0.1667, 0.3822], ["Ga", 0.5, 0.5, 0.3822], ["Ga", 0.6667, 0.8333, 0.3822], ["Ga", 0.5, 0.0, 0.3822], ["Ga", 0.6667, 0.3333, 0.3822], ["Ga", 0.8333, 0.6667, 0.3822], ["Ga", 0.8333, 0.1667, 0.3822], ["N", 0.1667, 0.6667, 0.3684], ["N", 0.3333, 1.0, 0.3684], ["N", 0.1667, 0.1667, 0.3684], ["N", 0.3333, 0.5, 0.3684], ["N", 0.5, 0.8333, 0.3684], ["N", 0.5, 0.3333, 0.3684], ["N", 0.6667, 0.6667, 0.3684], ["N", 0.8333, 1.0, 0.3684], ["N", 0.6667, 0.1667, 0.3684], ["N", 0.8333, 0.5, 0.3684], ["N", 0.0, 0.8333, 0.3684], ["N", 1.0, 0.3333, 0.3684], ["H", 0.3333, 1.0, 0.3463], ["H", 0.1667, 0.1667, 0.3463], ["H", 0.3333, 0.5, 0.3463], ["H", 0.5, 0.8333, 0.3463], ["H", 0.6667, 0.6667, 0.3463], ["H", 0.6667, 0.1667, 0.3463], ["H", 0.8333, 0.5, 0.3463], ["H", 0.0, 0.8333, 0.3463], ["H", 1.0, 0.3333, 0.3463], ["Ga", 0.0024, 0.5069, 0.0004], ["Ga", 0.1761, 0.8378, 0.998], ["Ga", 0.0046, 0.0044, 0.007], ["Ga", 0.1731, 0.3434, 0.0013], ["Ga", 0.3366, 0.6646, 0.9998], ["Ga", 0.3371, 0.168, 0.998], ["Ga", 0.5107, 0.5049, 0.9968], ["Ga", 0.6697, 0.8349, 0.0028], ["Ga", 0.5031, 0.0038, 0.999], ["Ga", 0.666, 0.3331, 0.0009], ["Ga", 0.8386, 0.6757, 0.0032], ["Ga", 0.8366, 0.1744, 0.9989], ["N", 0.1705, 0.6702, 0.0138], ["N", 0.3375, 0.0035, 0.0134], ["N", 0.1711, 0.173, 0.0131], ["N", 0.3444, 0.5025, 0.0141], ["N", 0.5021, 0.8366, 0.0133], ["N", 0.5001, 0.3353, 0.0131], ["N", 0.6701, 0.6697, 0.016], ["N", 0.8372, 0.0063, 0.0133], ["N", 0.6691, 0.1677, 0.014], ["N", 0.8342, 0.5045, 0.0138], ["N", 0.01, 0.8396, 0.014], ["N", 0.0026, 0.3389, 0.0139], ["Ga", 0.1674, 0.6672, 0.0559], ["Ga", 0.3341, 0.0005, 0.0556], ["Ga", 0.1699, 0.1696, 0.0567], ["Ga", 0.3362, 0.5011, 0.056], ["Ga", 0.4992, 0.8337, 0.056], ["Ga", 0.4998, 0.3343, 0.0555], ["Ga", 0.6655, 0.6655, 0.0572], ["Ga", 0.8324, 0.0012, 0.057], ["Ga", 0.6664, 0.1664, 0.0561], ["Ga", 0.8333, 0.4997, 0.0564], ["Ga", 0.002, 0.8328, 0.0572], ["Ga", 0.0001, 0.3341, 0.0562], ["N", 0.0, 0.5, 0.07], ["N", 0.1667, 0.8333, 0.07], ["N", 0.0, 0.0, 0.07], ["N", 0.1667, 0.3333, 0.07], ["N", 0.3333, 0.6667, 0.07], ["N", 0.3333, 0.1667, 0.07], ["N", 0.5, 0.5, 0.07], ["N", 0.6667, 0.8333, 0.07], ["N", 0.5, 0.0, 0.07], ["N", 0.6667, 0.3333, 0.07], ["N", 0.8333, 0.6667, 0.07], ["N", 0.8333, 0.1667, 0.07], ["Ga", 0.0, 0.5, 0.1124], ["Ga", 0.1667, 0.8333, 0.1124], ["Ga", 0.0, 0.0, 0.1124], ["Ga", 0.1667, 0.3333, 0.1124], ["Ga", 0.3333, 0.6667, 0.1124], ["Ga", 0.3333, 0.1667, 0.1124], ["Ga", 0.5, 0.5, 0.1124], ["Ga", 0.6667, 0.8333, 0.1124], ["Ga", 0.5, 0.0, 0.1124], ["Ga", 0.6667, 0.3333, 0.1124], ["Ga", 0.8333, 0.6667, 0.1124], ["Ga", 0.8333, 0.1667, 0.1124], ["N", 0.1667, 0.6667, 0.1262], ["N", 0.3333, 1.0, 0.1262], ["N", 0.1667, 0.1667, 0.1262], ["N", 0.3333, 0.5, 0.1262], ["N", 0.5, 0.8333, 0.1262], ["N", 0.5, 0.3333, 0.1262], ["N", 0.6667, 0.6667, 0.1262], ["N", 0.8333, 1.0, 0.1262], ["N", 0.6667, 0.1667, 0.1262], ["N", 0.8333, 0.5, 0.1262], ["N", 0.0, 0.8333, 0.1262], ["N", 1.0, 0.3333, 0.1262], ["Ga", 0.1667, 0.6667, 0.1686], ["Ga", 0.3333, 1.0, 0.1686], ["Ga", 0.1667, 0.1667, 0.1686], ["Ga", 0.3333, 0.5, 0.1686], ["Ga", 0.5, 0.8333, 0.1686], ["Ga", 0.5, 0.3333, 0.1686], ["Ga", 0.6667, 0.6667, 0.1686], ["Ga", 0.8333, 1.0, 0.1686], ["Ga", 0.6667, 0.1667, 0.1686], ["Ga", 0.8333, 0.5, 0.1686], ["Ga", 0.0, 0.8333, 0.1686], ["Ga", 1.0, 0.3333, 0.1686], ["N", 0.0, 0.5, 0.1824], ["N", 0.1667, 0.8333, 0.1824], ["N", 0.0, 0.0, 0.1824], ["N", 0.1667, 0.3333, 0.1824], ["N", 0.3333, 0.6667, 0.1824], ["N", 0.3333, 0.1667, 0.1824], ["N", 0.5, 0.5, 0.1824], ["N", 0.6667, 0.8333, 0.1824], ["N", 0.5, 0.0, 0.1824], ["N", 0.6667, 0.3333, 0.1824], ["N", 0.8333, 0.6667, 0.1824], ["N", 0.8333, 0.1667, 0.1824], ["Ga", 0.0, 0.5, 0.2247], ["Ga", 0.1667, 0.8333, 0.2247], ["Ga", 0.0, 0.0, 0.2247], ["Ga", 0.1667, 0.3333, 0.2247], ["Ga", 0.3333, 0.6667, 0.2247], ["Ga", 0.3333, 0.1667, 0.2247], ["Ga", 0.5, 0.5, 0.2247], ["Ga", 0.6667, 0.8333, 0.2247], ["Ga", 0.5, 0.0, 0.2247], ["Ga", 0.6667, 0.3333, 0.2247], ["Ga", 0.8333, 0.6667, 0.2247], ["Ga", 0.8333, 0.1667, 0.2247], ["N", 0.1667, 0.6667, 0.2386], ["N", 0.3333, 1.0, 0.2386], ["N", 0.1667, 0.1667, 0.2386], ["N", 0.3333, 0.5, 0.2386], ["N", 0.5, 0.8333, 0.2386], ["N", 0.5, 0.3333, 0.2386], ["N", 0.6667, 0.6667, 0.2386], ["N", 0.8333, 1.0, 0.2386], ["N", 0.6667, 0.1667, 0.2386], ["N", 0.8333, 0.5, 0.2386], ["N", 0.0, 0.8333, 0.2386], ["N", 1.0, 0.3333, 0.2386], ["H", 0.3333, 1.0, 0.2606], ["H", 0.1667, 0.1667, 0.2606], ["H", 0.3333, 0.5, 0.2606], ["H", 0.5, 0.8333, 0.2606], ["H", 0.6667, 0.6667, 0.2606], ["H", 0.6667, 0.1667, 0.2606], ["H", 0.8333, 0.5, 0.2606], ["H", 0.0, 0.8333, 0.2606], ["H", 1.0, 0.3333, 0.2606], ["B", 0.3396, 0.3965, 0.8574], ["O", 0.6636, 0.3234, 0.6482], ["Sc", 0.6616, 0.1793, 0.9335], ["O", 0.6434, 0.0311, 0.7601], ["B", 0.6476, 0.9765, 0.8867], ["O", 0.1745, 0.497, 0.9212], ["O", 0.6863, 0.0204, 0.9125], ["N", 0.826, 0.6316, 0.6479], ["O", 0.2354, 0.9771, 0.8885], ["O", 0.493, 0.3008, 0.6935], ["O", 0.0025, 0.7897, 0.6956], ["Sc", 0.5561, 0.349, 0.8231], ["O", 0.3216, 0.1349, 0.6462], ["Sc", 0.7819, 0.9708, 0.7509], ["N", 0.9087, 0.8868, 0.7784], ["O", 0.9975, 0.9904, 0.6516], ["N", 0.8493, 0.5759, 0.7825], ["Sc", 0.5247, 0.5283, 0.9109], ["Sc", 0.0482, 0.8049, 0.7857], ["Sc", 0.1651, 0.6796, 0.9327], ["O", 0.2625, 0.4951, 0.752], ["Sc", 0.0535, 0.3506, 0.7475], ["N", 0.4283, 0.1184, 0.8249], ["O", 0.5102, 0.0021, 0.9583], ["Sc", 0.5018, 0.8148, 0.9386], ["Sc", 0.9763, 0.357, 0.9369], ["B", 0.8158, 0.8952, 0.8001], ["O", 0.5366, 0.713, 0.9083], ["N", 0.6268, 0.7487, 0.7402], ["O", 0.9856, 0.5195, 0.9598], ["O", 0.1837, 0.8388, 0.646], ["N", 0.6746, 0.8211, 0.6461], ["O", 0.0243, 0.6576, 0.902], ["N", 0.5944, 0.9207, 0.8618], ["O", 0.9645, 0.6319, 0.8451], ["O", 0.0067, 0.3315, 0.6988], ["N", 0.851, 0.5241, 0.6929], ["O", 0.0495, 0.2168, 0.7859], ["O", 0.8282, 0.7082, 0.9627], ["B", 0.6904, 0.687, 0.9596], ["O", 0.0935, 0.6399, 0.7837], ["N", 0.6046, 0.5069, 0.7422], ["O", 0.4121, 0.907, 0.8065], ["Sc", 0.0961, 0.0856, 0.7582], ["Sc", 0.3555, 0.1739, 0.722], ["O", 0.3976, 0.512, 0.8742], ["N", 0.4432, 0.6788, 0.8229], ["N", 0.8169, 0.0254, 0.8044], ["O", 0.1883, 0.8382, 0.9583], ["Sc", 0.5029, 0.6694, 0.6663], ["O", 0.1971, 0.3423, 0.647], ["O", 0.1966, 0.8842, 0.8223], ["B", 0.3409, 0.9725, 0.8192], ["O", 0.6656, 0.3037, 0.7911], ["N", 0.6922, 0.7699, 0.8107], ["O", 0.2147, 0.348, 0.843], ["O", 0.9226, 0.4217, 0.7575], ["Sc", 0.9866, 0.1283, 0.6923], ["O", 0.15, 0.1042, 0.7056], ["Sc", 0.5322, 0.1042, 0.7835], ["Sc", 0.1639, 0.981, 0.671], ["O", 0.8441, 0.1664, 0.6498], ["Sc", 0.6456, 0.4781, 0.6762], ["B", 0.101, 0.356, 0.8333], ["B", 0.9421, 0.6553, 0.7096], ["B", 0.3425, 0.2454, 0.9389], ["N", 0.6468, 0.6564, 0.6951], ["O", 0.4096, 0.3209, 0.8563], ["O", 0.6701, 0.3288, 0.9611], ["Sc", 0.8955, 0.4794, 0.8159], ["Sc", 0.3362, 0.9899, 0.9296], ["N", 0.3206, 0.1474, 0.9577], ["Sc", 0.3282, 0.8224, 0.6691], ["Sc", 0.4081, 0.4439, 0.7654], ["N", 0.9883, 0.6653, 0.7387], ["N", 0.5237, 0.8252, 0.6974], ["O", 0.3252, 0.6579, 0.6455], ["Sc", 0.7815, 0.513, 0.9425], ["O", 0.3283, 0.477, 0.6862], ["O", 0.8378, 0.1935, 0.9593], ["N", 0.3271, 0.6417, 0.9595], ["Sc", 0.8439, 0.5074, 0.88], ["B", 0.8966, 0.5646, 0.661], ["O", 0.098, 0.4706, 0.824], ["O", 0.1684, 0.375, 0.9617], ["Sc", 0.1522, 0.5064, 0.6747], ["B", 0.3253, 0.4169, 0.66], ["Sc", 0.6753, 0.9891, 0.6671], ["O", 0.9679, 0.142, 0.7364], ["O", 0.3599, 0.3288, 0.9185], ["B", 0.2374, 0.5056, 0.948], ["O", 0.9724, 0.2306, 0.8327], ["N", 0.531, 0.5134, 0.8027], ["B", 0.624, 0.6263, 0.7258], ["O", 0.4584, 0.4686, 0.6465], ["N", 0.3407, 0.9931, 0.6976], ["Sc", 0.2571, 0.6769, 0.8142], ["N", 0.9773, 0.5029, 0.6499], ["Sc", 0.5217, 0.0079, 0.7235], ["N", 0.2172, 0.672, 0.7008], ["N", 0.79, 0.9433, 0.7021], ["Sc", 0.8302, 0.8053, 0.6703], ["O", 0.1782, 0.9557, 0.7583], ["O", 0.5031, 0.1462, 0.9064], ["O", 0.3501, 0.8193, 0.9136], ["Sc", 0.5988, 0.8969, 0.8191], ["Sc", 0.7101, 0.3931, 0.7522], ["Sc", 0.8339, 0.3182, 0.6757], ["B", 0.9465, 0.1567, 0.8071], ["Sc", 0.3946, 0.1382, 0.8708], ["O", 0.6704, 0.8022, 0.9627], ["Sc", 0.1911, 0.8247, 0.7269], ["O", 0.3654, 0.8427, 0.7465], ["O", 0.2588, 0.716, 0.8564], ["Sc", 0.4248, 0.7103, 0.8715], ["Sc", 0.7241, 0.6618, 0.7762], ["Sc", 0.4925, 0.1535, 0.6669], ["Sc", 0.1322, 0.782, 0.8674], ["B", 0.5482, 0.6458, 0.8135], ["O", 0.8279, 0.3623, 0.9126], ["O", 0.5177, 0.1759, 0.745], ["O", 0.7104, 0.5364, 0.904], ["O", 0.729, 0.3967, 0.8453], ["B", 0.6502, 0.818, 0.7089], ["O", 0.5031, 0.9871, 0.6457], ["O", 0.2969, 0.2455, 0.7572], ["N", 0.5821, 0.544, 0.957], ["B", 0.9685, 0.5726, 0.7635], ["O", 0.6592, 0.146, 0.6929], ["Sc", 0.3637, 0.6819, 0.7285]]}, "structure_after_r2scan": {"lattice_angstrom": [[9.567, 5.524, 0.0], [-9.567, 5.524, 0.0], [0.0, 0.0, 46.226]], "sites_fractional": [["Ga", 0.9978, 0.5003, 0.6088], ["Ga", 0.1676, 0.8313, 0.6071], ["Ga", 0.9991, 0.9973, 0.6096], ["Ga", 0.1698, 0.3315, 0.6065], ["Ga", 0.3316, 0.6654, 0.6054], ["Ga", 0.3311, 0.1596, 0.6072], ["Ga", 0.497, 0.4941, 0.6049], ["Ga", 0.6691, 0.8298, 0.6063], ["Ga", 0.5007, 0.9956, 0.6056], ["Ga", 0.6693, 0.3325, 0.6075], ["Ga", 0.8317, 0.6592, 0.6076], ["Ga", 0.8381, 0.1668, 0.6084], ["N", 0.1645, 0.6639, 0.5929], ["N", 0.3348, 0.9968, 0.5923], ["N", 0.1653, 0.1626, 0.594], ["N", 0.3331, 0.4986, 0.5923], ["N", 0.5008, 0.8299, 0.5923], ["N", 0.4991, 0.3279, 0.5936], ["N", 0.6652, 0.6599, 0.5926], ["N", 0.8372, 0.001, 0.5936], ["N", 0.6699, 0.1653, 0.5939], ["N", 0.8325, 0.4949, 0.5922], ["N", 0.9993, 0.832, 0.5941], ["N", 0.0034, 0.3342, 0.5945], ["Ga", 0.1656, 0.6662, 0.551], ["Ga", 0.3334, 0.9994, 0.5507], ["Ga", 0.1659, 0.1654, 0.5514], ["Ga", 0.3332, 0.5, 0.5503], ["Ga", 0.5002, 0.833, 0.5505], ["Ga", 0.5002, 0.3322, 0.551], ["Ga", 0.6671, 0.6659, 0.5507], ["Ga", 0.8347, 0.0008, 0.5514], ["Ga", 0.6676, 0.1669, 0.5513], ["Ga", 0.8334, 0.4995, 0.5508], ["Ga", 0.9998, 0.8335, 0.5517], ["Ga", 0.0002, 0.3339, 0.5517], ["N", 0.0, 0.5, 0.5369], ["N", 0.1667, 0.8333, 0.5369], ["N", 0.0, 0.0, 0.5369], ["N", 0.1667, 0.3333, 0.5369], ["N", 0.3333, 0.6667, 0.5369], ["N", 0.3333, 0.1667, 0.5369], ["N", 0.5, 0.5, 0.5369], ["N", 0.6667, 0.8333, 0.5369], ["N", 0.5, 0.0, 0.5369], ["N", 0.6667, 0.3333, 0.5369], ["N", 0.8333, 0.6667, 0.5369], ["N", 0.8333, 0.1667, 0.5369], ["Ga", 0.0, 0.5, 0.4946], ["Ga", 0.1667, 0.8333, 0.4946], ["Ga", 0.0, 0.0, 0.4946], ["Ga", 0.1667, 0.3333, 0.4946], ["Ga", 0.3333, 0.6667, 0.4946], ["Ga", 0.3333, 0.1667, 0.4946], ["Ga", 0.5, 0.5, 0.4946], ["Ga", 0.6667, 0.8333, 0.4946], ["Ga", 0.5, 0.0, 0.4946], ["Ga", 0.6667, 0.3333, 0.4946], ["Ga", 0.8333, 0.6667, 0.4946], ["Ga", 0.8333, 0.1667, 0.4946], ["N", 0.1667, 0.6667, 0.4807], ["N", 0.3333, 1.0, 0.4807], ["N", 0.1667, 0.1667, 0.4807], ["N", 0.3333, 0.5, 0.4807], ["N", 0.5, 0.8333, 0.4807], ["N", 0.5, 0.3333, 0.4807], ["N", 0.6667, 0.6667, 0.4807], ["N", 0.8333, 1.0, 0.4807], ["N", 0.6667, 0.1667, 0.4807], ["N", 0.8333, 0.5, 0.4807], ["N", 0.0, 0.8333, 0.4807], ["N", 1.0, 0.3333, 0.4807], ["Ga", 0.1667, 0.6667, 0.4384], ["Ga", 0.3333, 1.0, 0.4384], ["Ga", 0.1667, 0.1667, 0.4384], ["Ga", 0.3333, 0.5, 0.4384], ["Ga", 0.5, 0.8333, 0.4384], ["Ga", 0.5, 0.3333, 0.4384], ["Ga", 0.6667, 0.6667, 0.4384], ["Ga", 0.8333, 1.0, 0.4384], ["Ga", 0.6667, 0.1667, 0.4384], ["Ga", 0.8333, 0.5, 0.4384], ["Ga", 0.0, 0.8333, 0.4384], ["Ga", 1.0, 0.3333, 0.4384], ["N", 0.0, 0.5, 0.4246], ["N", 0.1667, 0.8333, 0.4246], ["N", 0.0, 0.0, 0.4246], ["N", 0.1667, 0.3333, 0.4246], ["N", 0.3333, 0.6667, 0.4246], ["N", 0.3333, 0.1667, 0.4246], ["N", 0.5, 0.5, 0.4246], ["N", 0.6667, 0.8333, 0.4246], ["N", 0.5, 0.0, 0.4246], ["N", 0.6667, 0.3333, 0.4246], ["N", 0.8333, 0.6667, 0.4246], ["N", 0.8333, 0.1667, 0.4246], ["Ga", 0.0, 0.5, 0.3822], ["Ga", 0.1667, 0.8333, 0.3822], ["Ga", 0.0, 0.0, 0.3822], ["Ga", 0.1667, 0.3333, 0.3822], ["Ga", 0.3333, 0.6667, 0.3822], ["Ga", 0.3333, 0.1667, 0.3822], ["Ga", 0.5, 0.5, 0.3822], ["Ga", 0.6667, 0.8333, 0.3822], ["Ga", 0.5, 0.0, 0.3822], ["Ga", 0.6667, 0.3333, 0.3822], ["Ga", 0.8333, 0.6667, 0.3822], ["Ga", 0.8333, 0.1667, 0.3822], ["N", 0.1667, 0.6667, 0.3684], ["N", 0.3333, 1.0, 0.3684], ["N", 0.1667, 0.1667, 0.3684], ["N", 0.3333, 0.5, 0.3684], ["N", 0.5, 0.8333, 0.3684], ["N", 0.5, 0.3333, 0.3684], ["N", 0.6667, 0.6667, 0.3684], ["N", 0.8333, 1.0, 0.3684], ["N", 0.6667, 0.1667, 0.3684], ["N", 0.8333, 0.5, 0.3684], ["N", 0.0, 0.8333, 0.3684], ["N", 1.0, 0.3333, 0.3684], ["H", 0.3333, 1.0, 0.3463], ["H", 0.1667, 0.1667, 0.3463], ["H", 0.3333, 0.5, 0.3463], ["H", 0.5, 0.8333, 0.3463], ["H", 0.6667, 0.6667, 0.3463], ["H", 0.6667, 0.1667, 0.3463], ["H", 0.8333, 0.5, 0.3463], ["H", 0.0, 0.8333, 0.3463], ["H", 1.0, 0.3333, 0.3463], ["Ga", 0.9975, 0.5056, 0.9999], ["Ga", 0.1722, 0.8368, 0.9981], ["Ga", 0.0009, 0.0033, 0.0062], ["Ga", 0.1679, 0.342, 0.0007], ["Ga", 0.3318, 0.6626, 0.9991], ["Ga", 0.332, 0.1668, 0.9977], ["Ga", 0.5057, 0.5027, 0.9965], ["Ga", 0.665, 0.8337, 0.0022], ["Ga", 0.4988, 0.0029, 0.9986], ["Ga", 0.6615, 0.3315, 0.0007], ["Ga", 0.8339, 0.6745, 0.0027], ["Ga", 0.8324, 0.1735, 0.9984], ["N", 0.1664, 0.6688, 0.0137], ["N", 0.3338, 0.0032, 0.0134], ["N", 0.1664, 0.1721, 0.0132], ["N", 0.3396, 0.5007, 0.0138], ["N", 0.4978, 0.8351, 0.0132], ["N", 0.4959, 0.3338, 0.0131], ["N", 0.6662, 0.669, 0.0159], ["N", 0.8334, 0.0051, 0.013], ["N", 0.6653, 0.1666, 0.014], ["N", 0.8299, 0.5035, 0.0138], ["N", 0.0055, 0.8382, 0.0139], ["N", 0.9983, 0.338, 0.0138], ["Ga", 0.1669, 0.6669, 0.0557], ["Ga", 0.3338, 0.0006, 0.0554], ["Ga", 0.1692, 0.1695, 0.0564], ["Ga", 0.3356, 0.5008, 0.0557], ["Ga", 0.4985, 0.8335, 0.0557], ["Ga", 0.4991, 0.3341, 0.0553], ["Ga", 0.6652, 0.6655, 0.0569], ["Ga", 0.8319, 0.0011, 0.0566], ["Ga", 0.666, 0.1662, 0.0559], ["Ga", 0.8328, 0.4997, 0.0562], ["Ga", 0.0016, 0.8327, 0.0568], ["Ga", 0.9996, 0.3341, 0.0559], ["N", 0.0, 0.5, 0.07], ["N", 0.1667, 0.8333, 0.07], ["N", 0.0, 0.0, 0.07], ["N", 0.1667, 0.3333, 0.07], ["N", 0.3333, 0.6667, 0.07], ["N", 0.3333, 0.1667, 0.07], ["N", 0.5, 0.5, 0.07], ["N", 0.6667, 0.8333, 0.07], ["N", 0.5, 0.0, 0.07], ["N", 0.6667, 0.3333, 0.07], ["N", 0.8333, 0.6667, 0.07], ["N", 0.8333, 0.1667, 0.07], ["Ga", 0.0, 0.5, 0.1124], ["Ga", 0.1667, 0.8333, 0.1124], ["Ga", 0.0, 0.0, 0.1124], ["Ga", 0.1667, 0.3333, 0.1124], ["Ga", 0.3333, 0.6667, 0.1124], ["Ga", 0.3333, 0.1667, 0.1124], ["Ga", 0.5, 0.5, 0.1124], ["Ga", 0.6667, 0.8333, 0.1124], ["Ga", 0.5, 0.0, 0.1124], ["Ga", 0.6667, 0.3333, 0.1124], ["Ga", 0.8333, 0.6667, 0.1124], ["Ga", 0.8333, 0.1667, 0.1124], ["N", 0.1667, 0.6667, 0.1262], ["N", 0.3333, 1.0, 0.1262], ["N", 0.1667, 0.1667, 0.1262], ["N", 0.3333, 0.5, 0.1262], ["N", 0.5, 0.8333, 0.1262], ["N", 0.5, 0.3333, 0.1262], ["N", 0.6667, 0.6667, 0.1262], ["N", 0.8333, 1.0, 0.1262], ["N", 0.6667, 0.1667, 0.1262], ["N", 0.8333, 0.5, 0.1262], ["N", 0.0, 0.8333, 0.1262], ["N", 1.0, 0.3333, 0.1262], ["Ga", 0.1667, 0.6667, 0.1686], ["Ga", 0.3333, 1.0, 0.1686], ["Ga", 0.1667, 0.1667, 0.1686], ["Ga", 0.3333, 0.5, 0.1686], ["Ga", 0.5, 0.8333, 0.1686], ["Ga", 0.5, 0.3333, 0.1686], ["Ga", 0.6667, 0.6667, 0.1686], ["Ga", 0.8333, 1.0, 0.1686], ["Ga", 0.6667, 0.1667, 0.1686], ["Ga", 0.8333, 0.5, 0.1686], ["Ga", 0.0, 0.8333, 0.1686], ["Ga", 1.0, 0.3333, 0.1686], ["N", 0.0, 0.5, 0.1824], ["N", 0.1667, 0.8333, 0.1824], ["N", 0.0, 0.0, 0.1824], ["N", 0.1667, 0.3333, 0.1824], ["N", 0.3333, 0.6667, 0.1824], ["N", 0.3333, 0.1667, 0.1824], ["N", 0.5, 0.5, 0.1824], ["N", 0.6667, 0.8333, 0.1824], ["N", 0.5, 0.0, 0.1824], ["N", 0.6667, 0.3333, 0.1824], ["N", 0.8333, 0.6667, 0.1824], ["N", 0.8333, 0.1667, 0.1824], ["Ga", 0.0, 0.5, 0.2247], ["Ga", 0.1667, 0.8333, 0.2247], ["Ga", 0.0, 0.0, 0.2247], ["Ga", 0.1667, 0.3333, 0.2247], ["Ga", 0.3333, 0.6667, 0.2247], ["Ga", 0.3333, 0.1667, 0.2247], ["Ga", 0.5, 0.5, 0.2247], ["Ga", 0.6667, 0.8333, 0.2247], ["Ga", 0.5, 0.0, 0.2247], ["Ga", 0.6667, 0.3333, 0.2247], ["Ga", 0.8333, 0.6667, 0.2247], ["Ga", 0.8333, 0.1667, 0.2247], ["N", 0.1667, 0.6667, 0.2386], ["N", 0.3333, 1.0, 0.2386], ["N", 0.1667, 0.1667, 0.2386], ["N", 0.3333, 0.5, 0.2386], ["N", 0.5, 0.8333, 0.2386], ["N", 0.5, 0.3333, 0.2386], ["N", 0.6667, 0.6667, 0.2386], ["N", 0.8333, 1.0, 0.2386], ["N", 0.6667, 0.1667, 0.2386], ["N", 0.8333, 0.5, 0.2386], ["N", 0.0, 0.8333, 0.2386], ["N", 1.0, 0.3333, 0.2386], ["H", 0.3333, 1.0, 0.2606], ["H", 0.1667, 0.1667, 0.2606], ["H", 0.3333, 0.5, 0.2606], ["H", 0.5, 0.8333, 0.2606], ["H", 0.6667, 0.6667, 0.2606], ["H", 0.6667, 0.1667, 0.2606], ["H", 0.8333, 0.5, 0.2606], ["H", 0.0, 0.8333, 0.2606], ["H", 1.0, 0.3333, 0.2606], ["B", 0.3268, 0.3959, 0.8558], ["O", 0.6625, 0.325, 0.6483], ["Sc", 0.6491, 0.1765, 0.933], ["O", 0.6509, 0.0365, 0.7616], ["B", 0.6361, 0.9756, 0.8859], ["O", 0.1633, 0.4949, 0.921], ["O", 0.6693, 0.0152, 0.9123], ["N", 0.8244, 0.6313, 0.6477], ["O", 0.2285, 0.9772, 0.8882], ["O", 0.4939, 0.3026, 0.6943], ["O", 0.0005, 0.7908, 0.6943], ["Sc", 0.5532, 0.3546, 0.8232], ["O", 0.3243, 0.1359, 0.6466], ["Sc", 0.789, 0.9754, 0.7511], ["N", 0.9161, 0.9002, 0.7793], ["O", 0.0021, 0.9913, 0.6512], ["N", 0.8698, 0.5951, 0.7847], ["Sc", 0.5131, 0.5262, 0.9101], ["Sc", 0.057, 0.8202, 0.7888], ["Sc", 0.1544, 0.6776, 0.933], ["O", 0.27, 0.5003, 0.7527], ["Sc", 0.0619, 0.3606, 0.7491], ["N", 0.4368, 0.1272, 0.8253], ["O", 0.5024, 0.0013, 0.9583], ["Sc", 0.4921, 0.8146, 0.9372], ["Sc", 0.9661, 0.3548, 0.936], ["B", 0.8227, 0.9068, 0.8013], ["O", 0.5263, 0.7112, 0.9073], ["N", 0.6342, 0.755, 0.7409], ["O", 0.9763, 0.5169, 0.9599], ["O", 0.1888, 0.8412, 0.6466], ["N", 0.6782, 0.8241, 0.6462], ["O", 0.0181, 0.6583, 0.9022], ["N", 0.5867, 0.9235, 0.8607], ["O", 0.9649, 0.6299, 0.8452], ["O", 0.0084, 0.3353, 0.6994], ["N", 0.8492, 0.5232, 0.6923], ["O", 0.0523, 0.2261, 0.7873], ["O", 0.8185, 0.7041, 0.9626], ["B", 0.6807, 0.6843, 0.9595], ["O", 0.124, 0.6803, 0.7772], ["N", 0.6178, 0.5159, 0.7429], ["O", 0.4188, 0.9185, 0.8057], ["Sc", 0.1048, 0.0968, 0.7601], ["Sc", 0.3595, 0.1747, 0.7234], ["O", 0.39, 0.5098, 0.8732], ["N", 0.4473, 0.6861, 0.8212], ["N", 0.8219, 0.0347, 0.8065], ["O", 0.1803, 0.8378, 0.9587], ["Sc", 0.506, 0.674, 0.6666], ["O", 0.1997, 0.3479, 0.6471], ["O", 0.2051, 0.895, 0.8236], ["B", 0.3497, 0.9823, 0.8193], ["O", 0.6773, 0.3226, 0.7917], ["N", 0.7, 0.7782, 0.8112], ["O", 0.204, 0.3572, 0.8415], ["O", 0.9384, 0.4375, 0.7607], ["Sc", 0.9931, 0.1342, 0.6942], ["O", 0.1556, 0.1093, 0.7063], ["Sc", 0.5484, 0.1199, 0.7841], ["Sc", 0.1663, 0.9817, 0.6722], ["O", 0.8443, 0.1704, 0.6493], ["Sc", 0.6447, 0.4801, 0.677], ["B", 0.0979, 0.3738, 0.8302], ["B", 0.9391, 0.6566, 0.7083], ["B", 0.3303, 0.2444, 0.9387], ["N", 0.6507, 0.665, 0.6959], ["O", 0.3905, 0.3151, 0.8544], ["O", 0.6606, 0.3259, 0.9612], ["Sc", 0.884, 0.4701, 0.8157], ["Sc", 0.3224, 0.9883, 0.9286], ["N", 0.3081, 0.1468, 0.9578], ["Sc", 0.332, 0.8262, 0.6705], ["Sc", 0.4189, 0.4536, 0.7655], ["N", 0.976, 0.6644, 0.7374], ["N", 0.5285, 0.8283, 0.6974], ["O", 0.3281, 0.6616, 0.6459], ["Sc", 0.77, 0.509, 0.9418], ["O", 0.3319, 0.4806, 0.6865], ["O", 0.8311, 0.1927, 0.9591], ["N", 0.3181, 0.6393, 0.959], ["Sc", 0.8384, 0.5119, 0.8797], ["B", 0.8958, 0.5645, 0.6606], ["O", 0.104, 0.4886, 0.8185], ["O", 0.159, 0.3724, 0.9614], ["Sc", 0.1531, 0.509, 0.6752], ["B", 0.3279, 0.4208, 0.6603], ["Sc", 0.6799, 0.9928, 0.6677], ["O", 0.9755, 0.1498, 0.7377], ["O", 0.3485, 0.325, 0.9177], ["B", 0.2277, 0.5031, 0.9475], ["O", 0.9614, 0.2574, 0.8308], ["N", 0.5399, 0.5221, 0.8032], ["B", 0.6325, 0.634, 0.7268], ["O", 0.4611, 0.4725, 0.6467], ["N", 0.3432, 0.9941, 0.699], ["Sc", 0.2656, 0.6917, 0.8111], ["N", 0.9778, 0.5034, 0.6497], ["Sc", 0.5278, 0.0126, 0.7247], ["N", 0.2195, 0.6724, 0.7018], ["N", 0.7968, 0.9484, 0.7022], ["Sc", 0.8362, 0.8098, 0.6705], ["O", 0.1828, 0.9633, 0.7595], ["O", 0.4918, 0.1466, 0.9067], ["O", 0.3369, 0.8191, 0.9137], ["Sc", 0.6037, 0.904, 0.8176], ["Sc", 0.7294, 0.413, 0.752], ["Sc", 0.8348, 0.3201, 0.676], ["B", 0.9444, 0.1695, 0.8075], ["Sc", 0.3856, 0.1396, 0.8702], ["O", 0.6613, 0.7997, 0.9624], ["Sc", 0.1911, 0.8181, 0.7303], ["O", 0.3755, 0.8456, 0.7468], ["O", 0.2588, 0.7166, 0.8544], ["Sc", 0.4227, 0.7095, 0.8686], ["Sc", 0.7369, 0.6736, 0.777], ["Sc", 0.4947, 0.1556, 0.6678], ["Sc", 0.1316, 0.7799, 0.8671], ["B", 0.5556, 0.6544, 0.8133], ["O", 0.8168, 0.3632, 0.9129], ["O", 0.5288, 0.1843, 0.7456], ["O", 0.7001, 0.537, 0.9038], ["O", 0.722, 0.4002, 0.8462], ["B", 0.6568, 0.8189, 0.7088], ["O", 0.5062, 0.9896, 0.6461], ["O", 0.3061, 0.2549, 0.7584], ["N", 0.572, 0.5418, 0.9568], ["B", 0.9813, 0.5927, 0.7637], ["O", 0.6618, 0.1474, 0.6931], ["Sc", 0.372, 0.6854, 0.7286]]}, "definitions": "The barrier for holes is the channel's valence edge less the insulator's, and that for electrons is the insulator's conduction edge less the channel's. By our own rule, the glass's valence edge passes over one filled level for every 20 anions, which in oxides usually puts it 0.2 to 0.7 eV under the highest, and with nitrogen can put it further. Its conduction edge passes over up to as many empty levels that are spread over fewer than ten atoms.", "run_times": ["r²SCAN and HSE06 on the channel's crystal (4 atoms): 11 s on 16 vCPUs (Intel Xeon).", "melt, quench and vibrations of the glass with PET-MAD, 6 runs (115 atoms): 2,608 to 4,365 s each on 4 vCPUs (AMD EPYC).", "r²SCAN relaxation of the glass in the DFT code, 6 runs (115 atoms): 144 to 782 s each on 16 vCPUs (AMD EPYC, Intel Xeon).", "levels of the glass in the DFT code, once with HSE06 and twice with dielectric-dependent PBE0, 6 runs (115 atoms): 249 to 501 s each on 16 vCPUs (AMD EPYC, Intel Xeon).", "melt and quench of the insulator on the channel with PET-MAD, 10 runs (298 atoms): 774 to 1,953 s each on 16 vCPUs (AMD EPYC, Intel Xeon).", "r²SCAN relaxation of the stack in the DFT code, 10 runs (388 atoms): 407 to 899 s each on 16 vCPUs (AMD EPYC, Intel Xeon)."]}